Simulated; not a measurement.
{"formula": "NaNi4(PO4)3", "space_group": "Pnnm", "property": "effective masses", "method": {"name": "r²SCAN+U without spin–orbit coupling or phonons, as the bare bands' conductivity masses, averaged over each edge's carriers at 300 K", "program": "The DFT code and BoltzTraP2 26.3.1"}, "notes": ["A carrier's mass is the harmonic mean over directions.", "The distance to the next band is the least at one k-point, among the states within 0.1 eV of the edge.", "A density-of-states mass is that of one band with both spins which would hold as many carriers.", "The moments are held in their order, which a real crystal may have lost at 300 K. Another order, even of nearly the same energy, can halve or double a heavy mass.", "Values are capped at 50 mₑ. A heavier mass is only rough, and the interpolation's noise can make it far too light.", "These masses can depend strongly on the U, and with the same U two codes differed by a quarter in one of our tests. Real carriers in such a crystal may hop as small polarons, which are left out.", "The remaining notes are on the crystal's structure and ground state.", "In our tests on oxides of divalent Mn or Ni, the gap in r²SCAN with a U was mostly too narrow, by up to 1.8 eV.", "r²SCAN+U can choose the wrong magnetic order, or give one to a crystal that really has none."], "caution": "Some of these results are doubtful; see the notes after them.", "values": {"electron_mass_mₑ": 11, "electron_masses_by_direction_mₑ": {"along c": 7.1, "along a": 9.8, "along b": 35}, "electron_density_of_states_mass_mₑ": 4.9, "effective_density_of_conduction_states_at_300_K_per_cm3": 2.7e+20, "conduction_bottom_at": "Γ", "distance_to_the_next_conduction_band_of_its_spin_eV": 0.0, "distance_to_the_conduction_bottom_of_the_other_spin_eV": 0.37, "hole_mass_mₑ": 2.6, "hole_masses_by_direction_mₑ": {"along c": 0.9, "along a": "over 50", "along b": "over 50"}, "hole_density_of_states_mass_mₑ": 3.6, "effective_density_of_valence_states_at_300_K_per_cm3": 1.7e+20, "valence_top_at": "Γ", "distance_to_the_next_valence_band_of_its_spin_eV": 0.0, "distance_to_the_valence_top_of_the_other_spin_eV": 0.31}, "structure": {"cell": {"a": 9.477, "b": 16.073, "c": 6.113}, "sites": [["Na", "4g", 0.2214, 0.033, 0], ["Ni", "4g", 0.0385, 0.5922, 0], ["Ni", "4g", 0.4917, 0.6421, 0], ["Ni", "8h", 0.2467, 0.2971, 0.2511], ["P", "4g", 0.0432, 0.219, 0], ["P", "4g", 0.2925, 0.4651, 0], ["P", "4g", 0.4522, 0.1607, 0], ["O", "4g", 0.1039, 0.3109, 0], ["O", "4g", 0.1186, 0.7753, 0], ["O", "4g", 0.1323, 0.4793, 0], ["O", "4g", 0.3627, 0.5484, 0], ["O", "4g", 0.3851, 0.8287, 0], ["O", "4g", 0.3828, 0.2518, 0], ["O", "8h", 0.0985, 0.6141, 0.3], ["O", "8h", 0.1046, 0.1816, 0.2095], ["O", "8h", 0.1618, 0.9116, 0.2982]], "relaxed_in": "r²SCAN+U (U = 2.4 eV on Ni)", "starting_structure": "a calculated one from the Materials Project"}, "ground_state": {"method": "r²SCAN+U", "program": "dft", "energy_above_hull_meV_per_atom": 20, "magnetic_order": "ferrimagnetic"}, "notes_on_the_results": {"notes": ["Holes, whose edge lies at Γ: 0.90 mₑ along c, 99 along a and 110 along b, with a harmonic mean of 2.65. Their density-of-states mass, that of one band with both spins which would hold as many carriers as all their valleys do, is 3.63 mₑ. At the edge's own wavevector, the next band of its spin lies 0.01 eV lower. Among the states within 0.1 eV of the edge, that vertical distance falls to zero. The other spin's edge lies about 0.31 eV lower."], "on_the_method": {"known_error": "We have no test on magnets or on bands as narrow as its electrons', whose masses depend strongly on the functional and the U, and whose real carriers often hop as small polarons."}}, "run_times": {"this_property": ["r²SCAN+U single point with band energies, 10 runs (80 atoms, 48 k-points, spin-polarised): from 92 s (bands at 18 k-points) to 9.8 min (bands at 108 k-points) on 16 vCPUs, summing to 58 min.", "BoltzTraP2, band interpolation and Boltzmann transport (80 atoms, 34 bands, 240 irreducible k-points): 5 s on 4 vCPUs (Intel Xeon).", "Together these used 15 vCPU-hours."]}}